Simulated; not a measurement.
{"material": "amorphous Si₆₈Al₂₆B₆ oxynitride with 45% N", "nominal_atomic_percent": {"Al": 10.39, "B": 2.4, "N": 27.01, "O": 33.02, "Si": 27.18}, "how_its_cells_were_made": "The learned potential PET-MAD-S 1.6 cooled 6 melts of about 100 atoms (starting temperature 4000 to 4400 K) at 110 to 120 K/ps, with its pressure corrected to DFT's, to 45% of their starting temperature, and then to 300 K in a few ps. VASP, in r²SCAN+rVV10 without spin, then relaxed each glass's atoms and volume at 0 K. Springs kept the hot anions from pairing. So fast a quench leaves more disorder than a real glass has, and the composition may really crystallise or unmix.", "cell": "Number 5 of 6. One cell's values scatter about the glass's.", "atoms_in_the_cell": {"Al": 10, "B": 2, "N": 28, "O": 34, "Si": 29}, "structure": {"method": "A learned potential's quench, last relaxed in r²SCAN+rVV10 by our DFT code.", "cubic_cell_side_angstrom": 10.651, "positions_angstrom": {"Al": [[7.1, 1.4, 6.99], [9.75, 10.28, 1.07], [4.62, 9.59, 1.13], [8.87, 5.58, 5.41], [6.71, 7.59, 1.38], [1.71, 1.74, 7.6], [8.07, 4.28, 8.04], [8.29, 2.09, 1.94], [1.29, 2.85, 4.44], [5.93, 5.22, 6.05]], "B": [[2.8, 5.21, 4.13], [9.39, 4.26, 3.56]], "N": [[3.47, 5.81, 3.01], [10.14, 4.14, 4.85], [5.87, 4.56, 4.37], [9.83, 3.92, 7.68], [7.39, 8.74, 8.34], [8.46, 5.38, 3.66], [2.29, 8.39, 3.39], [0.71, 2.02, 6.05], [1.02, 6.76, 7.36], [3.6, 10.28, 10.42], [4.55, 8.71, 8.48], [9.59, 4.51, 10.26], [3.12, 0.35, 8.03], [10.27, 7.32, 9.94], [6.0, 0.37, 9.3], [3.73, 4.86, 0.42], [1.46, 5.01, 9.42], [8.53, 0.31, 2.35], [10.5, 8.73, 1.96], [9.99, 8.96, 7.54], [4.83, 2.41, 9.94], [9.51, 3.5, 2.34], [2.87, 3.83, 4.53], [0.25, 7.89, 5.03], [5.84, 6.9, 6.79], [3.78, 10.5, 4.86], [7.96, 6.01, 8.62], [1.93, 6.95, 0.96]], "O": [[4.42, 7.95, 1.76], [7.39, 2.35, 5.54], [6.07, 5.67, 1.99], [7.62, 4.8, 6.4], [2.66, 2.18, 0.68], [7.12, 2.74, 8.38], [1.68, 8.76, 9.01], [7.51, 2.22, 0.34], [5.21, 10.64, 2.34], [2.02, 6.0, 4.92], [5.53, 0.72, 6.71], [8.9, 9.43, 4.73], [2.69, 0.14, 2.31], [1.23, 2.13, 2.95], [8.42, 0.48, 7.59], [4.8, 4.11, 6.71], [3.24, 2.08, 6.48], [3.14, 7.93, 6.25], [4.74, 3.34, 1.97], [0.92, 2.43, 8.99], [10.16, 6.1, 1.67], [9.15, 10.07, 10.03], [0.44, 0.73, 0.87], [0.95, 10.26, 4.16], [6.06, 8.83, 0.18], [2.22, 4.26, 7.09], [5.14, 1.89, 4.22], [7.12, 3.1, 2.94], [1.19, 4.31, 1.2], [7.89, 6.71, 0.51], [7.32, 8.45, 2.74], [3.58, 6.24, 8.16], [6.64, 10.38, 4.41], [8.52, 7.22, 6.21]], "Si": [[3.0, 7.33, 2.29], [10.23, 4.52, 1.24], [0.15, 3.87, 9.14], [2.53, 10.07, 3.76], [3.99, 0.59, 6.43], [4.32, 0.84, 9.48], [4.51, 4.96, 1.97], [0.56, 8.76, 3.52], [10.27, 3.21, 6.26], [1.66, 7.27, 5.82], [2.11, 5.34, 0.31], [9.58, 8.54, 5.89], [0.23, 7.39, 0.96], [4.33, 7.45, 7.34], [8.89, 6.2, 10.02], [7.35, 7.2, 7.57], [6.97, 4.84, 3.13], [3.4, 3.68, 6.11], [8.78, 9.83, 8.48], [6.35, 2.9, 4.43], [1.69, 1.3, 1.67], [6.54, 1.96, 9.78], [3.94, 3.13, 0.54], [5.22, 0.3, 3.91], [7.86, 9.83, 3.44], [6.04, 9.29, 9.22], [2.12, 5.6, 8.02], [3.09, 9.49, 9.02], [0.37, 7.91, 8.49]]}}, "density": {"method": "The volume that VASP's r²SCAN+rVV10 gave after the learned potential's quench.", "known_error": "It was 4% from the measured density (root mean square) in 45 oxide glasses and dense films.", "g_per_cm3": 2.81}, "thermal_conductivity": {"method": "Calculated by the harmonic theory of Allen and Feldman, in r²SCAN+rVV10 without spin, by our plane-wave PAW DFT code. That relaxed the cell's atoms again at its volume, to 0.003 eV/Å, and found its force constants by perturbation theory, at 500 eV and Γ. They were interpolated to 4×4×4 wavevectors, with the long-ranged forces of the Born charges. A mode's diffusivity sums its couplings to the others by the heat flux, and we gave that sum's delta function a Gaussian's standard deviation of 1.7 meV, which is four spacings of the lower half of the modes. The modes have Bose–Einstein statistics, and the structure is frozen at every temperature. Anharmonicity, the long free paths of sound waves, any electrons' heat and a film's interfaces are left out.", "known_error": "It usually reads low, and it failed its check on films. For about 55 bulk oxide glasses at room temperature, it gave a median 0.8 of the measured value, and 0.65 to 1.1 for eight in ten. About a quarter of those were measured as diffusivities, which we multiplied by our own heat capacities. For 19 oxide and nitride films the median was 0.8 too, but that range was 0.5 to 1.6, and it predicted the changes between one laboratory's films no better than assuming none. In–Zn and In–Ga–Zn oxides read 0.45 to 0.75, and no oxide of Hf or Zr could be checked. Other temperatures are nearly unchecked, and the cold values can be much lower still, as Si₃N₄'s was at 100 K.", "at_300_k_w_per_m_k": 1.11, "along_x_y_and_z_at_300_k_w_per_m_k": [1.12, 1.01, 1.21], "by_temperature_w_per_m_k": {"100 K": 0.449, "150 K": 0.691, "200 K": 0.873, "250 K": 1.01, "300 K": 1.11, "400 K": 1.25, "500 K": 1.34, "600 K": 1.39}}, "dielectric_response": {"method": "Perturbation theory in r²SCAN+rVV10 by our DFT code, on a shifted 2×2×2 mesh, with the ions' part from the harmonic modes at Γ. One soft mode can dominate that part in a cell.", "known_error": "These weren't themselves checked against measurements. In 356 oxide cells both constants were a median 2% above those of a method in VASP, whose static constant erred by about 25% against measured oxides. That one was 1.6 to 1.8 times too high for five of nine films with much La or Zr, and only 0.4 to 0.6 of the four highest measured constants, those of Nb₂O₅, SrTa₂O₆, LaLuO₃ and a bismuth borate.", "electronic_dielectric_constant": 3.14, "static_dielectric_constant": 6.95, "mean_born_charges_e": {"Al": 2.84, "B": 2.02, "N": -2.16, "O": -1.87, "Si": 3.16}}, "run_times": ["r²SCAN+rVV10 relaxation, perturbation theory with a field and Allen–Feldman sums in our DFT code (103 atoms): 383 s on 16 vCPUs (AMD EPYC)."]}